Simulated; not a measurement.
{"formula": "SnNbF7", "space_group": "P2_1/m", "property": "Seebeck coefficient against doping and temperature", "of": {"carriers": "electrons"}, "method": {"name": "Boltzmann equation at a constant relaxation time, on HSE06's bands with spin–orbit coupling, as our own script fitted them to its levels and r²SCAN's", "program": "The DFT code and BoltzTraP2 26.3.1", "known_error": "In our only tests with gaps over 1 eV in r²SCAN, on three oxides and TiCoSb, whose gaps reach 2.2 eV, it fell short of all 14 measured coefficients, typically by a third."}, "notes": ["BoltzTraP2 interpolated the bands from 309 k-points that symmetry leaves distinct, and misses further points near the edges by about 1 meV.", "Each mass is that of one parabolic band with as many electrons and the same conductivity or Seebeck coefficient.", "The values without an axis are for grains of all orientations side by side. In so low a symmetry the axes are the conductivity's principal ones, which are found anew at each doping and temperature.", "While one sign of carrier conducts, the coefficient depends on how the relaxation time changes with energy, and not on its length. The second set of values has scattering in proportion to the density of states, which in doped crystals missed measurements by more, nearly always falling short, and sometimes had the wrong sign.", "Doping only moves the Fermi level in the static crystal's bands, which is crude at 10²¹ per cm³. Phonon drag and polarons are left out, and whether the crystal can be so doped or so heated isn't calculated.", "The remaining notes are on the crystal's structure and ground state.", "The gap of a halide in r²SCAN+rVV10 is typically 25 to 35% too narrow, by our tests."], "caution": "Some of these results are doubtful; see the notes after them.", "values": {"net_doping_per_cm3": [1e+18, 1e+19, 1e+20, 1e+21], "seebeck_coefficient_microvolt_per_K": {"300 K": [-736, -538, -341, -159], "600 K": [-816, -618, -419, -223], "900 K": [-847, -649, -450, -251]}, "seebeck_coefficient_with_scattering_by_density_of_states_microvolt_per_K": {"300 K": [-670, -472, -275, -90], "600 K": [-761, -563, -364, -169], "900 K": [-806, -608, -409, -211]}, "seebeck_coefficient_by_axis_microvolt_per_K": {"best conducting": {"300 K": [-724, -526, -329, -148], "600 K": [-807, -609, -411, -215], "900 K": [-840, -642, -443, -244]}, "second": {"300 K": [-739, -541, -344, -162], "600 K": [-824, -626, -428, -233], "900 K": [-858, -659, -461, -262]}, "third": {"300 K": [-791, -592, -394, -199], "600 K": [-834, -636, -437, -237], "900 K": [-854, -656, -457, -257]}}, "conductivity_over_relaxation_time_1e18_per_ohm_m_s": {"300 K": [0.0045, 0.045, 0.44, 3.7], "600 K": [0.0024, 0.024, 0.24, 2.1], "900 K": [0.0015, 0.015, 0.15, 1.4]}, "conductivity_over_relaxation_time_by_axis_1e18_per_ohm_m_s": {"best conducting": {"300 K": [0.0086, 0.086, 0.84, 6.8], "600 K": [0.0042, 0.042, 0.42, 3.7], "900 K": [0.0025, 0.025, 0.25, 2.3]}, "second": {"300 K": [0.0031, 0.031, 0.31, 2.6], "600 K": [0.0017, 0.017, 0.17, 1.6], "900 K": [0.0011, 0.011, 0.11, 1.1]}, "third": {"300 K": [0.0017, 0.017, 0.17, 1.7], "600 K": [0.0012, 0.012, 0.12, 1.1], "900 K": [0.00078, 0.0078, 0.077, 0.74]}}, "fermi_level_above_the_conduction_band_bottom_eV": {"300 K": [-0.16, -0.1, -0.04, 0.03], "600 K": [-0.4, -0.28, -0.16, -0.03], "900 K": [-0.65, -0.47, -0.29, -0.11]}, "conductivity_mass_in_electron_masses": {"300 K": [6.3, 6.3, 6.4, 7.5], "600 K": [12, 12, 12, 13], "900 K": [19, 19, 19, 20]}, "seebeck_mass_in_electron_masses": {"300 K": [6.5, 6.5, 6.5, 6.6], "600 K": [6.1, 6.1, 6.1, 5.9], "900 K": [5.2, 5.2, 5.1, 4.9]}, "highest_power_factor_over_relaxation_time_1e10_W_per_m_K2_s": {"300 K": 9.4, "600 K": 11, "900 K": 8.7}, "doping_at_that_power_factor_per_cm3": {"300 K": 9e+20, "600 K": 1e+21, "900 K": 1e+21}, "seebeck_coefficient_at_that_power_factor_microvolt_per_K": {"300 K": -167, "600 K": -223, "900 K": -251}, "gap_of_these_bands_eV": 4.41}, "structure": {"cell": {"a": 4.877, "b": 7.264, "c": 6.731, "beta": 93.69}, "sites": [["Sn", "2e", 0.0503, 0.25, 0.1698], ["Nb", "2e", 0.5428, 0.25, 0.7015], ["F", "2e", 0.3773, 0.25, 0.4175], ["F", "2e", 0.404, 0.25, 0.9849], ["F", "2e", 0.8494, 0.25, 0.5447], ["F", "4f", 0.2014, 0.571, 0.1486], ["F", "4f", 0.3193, 0.0399, 0.6942]], "relaxed_in": "r²SCAN+rVV10", "starting_structure": "a guess, made by putting other elements into another crystal's structure, and relaxing or resizing it with learned potentials"}, "ground_state": {"method": "r²SCAN+rVV10", "program": "dft", "energy_above_hull_meV_per_atom": 0, "magnetic_order": "none"}, "notes_on_the_results": {"notes": ["The electrons are so heavy that they may hop rather than move in bands, which the calculation assumes.", "The bands are r²SCAN's, corrected by a fit to HSE06's own levels at 39 k-points. Near the edges the fit misses a point that is left out of it by about 1 meV, on average.", "The bands have a gap of 4.41 eV, against a gap of 3.50 eV in r²SCAN with spin–orbit coupling.", "Within 0.3 eV of their bottom, the conduction bands have minima at the zone-boundary point k = (0.5, 0, −0.5) (one valley), at the zone-boundary point k = (0.5, 0.5, −0.5) (one valley, 0.07 eV higher), at the zone-boundary point k = (0.5, 0, −0.5) (one valley, 0.15 eV higher), at a point near k = (0.11, 0.5, 0.33) (2 valleys, 0.21 eV higher) and further off at other points. Here k is in the reciprocal axes of the conventional cell. Valleys with a barrier of under 15 meV between them count as one.", "The highest power factor is sought among the dopings of 10¹⁷ to 10²¹ per cm³ that give the coefficient the carriers' own sign, and leave the Fermi level within 0.5 eV of the gap. At 600 and 900 K it is still rising at one of those limits."]}, "run_times": {"this_property": ["r²SCAN single point (18 atoms, 40 k-points): 11 s on 4 vCPUs (AMD EPYC).", "r²SCAN single point (18 atoms, 168 k-points): 10 s on 16 vCPUs (AMD EPYC).", "r²SCAN single point with band energies (18 atoms, 40 k-points, bands at 110 k-points): 13 s on 16 vCPUs (AMD EPYC).", "r²SCAN single point with band energies (18 atoms, 40 k-points, bands at 39 k-points): 12 s on 4 vCPUs (AMD EPYC).", "r²SCAN+SOC single point with band energies, 7 runs (18 atoms, 40 k-points): from 16 s (bands at 9 k-points) to 82 s (bands at 74 k-points) on 16 vCPUs, summing to 4.6 min.", "Gaussian-process model of a hybrid's correction to the bands, 3 runs: 1 s each on 4 vCPUs (AMD EPYC), summing to 3 s.", "HSE06+SOC single point with band energies, 2 runs (18 atoms, 16 k-points, light settings): 92 s (bands at 12 k-points) and 3.8 min (bands at 18 k-points) on 16 vCPUs (Intel Xeon).", "BoltzTraP2, band interpolation and Boltzmann transport (18 atoms, 6 bands, 309 irreducible k-points): 3 s on 4 vCPUs (AMD EPYC).", "BoltzTraP2, band interpolation and search for valleys (18 atoms, 6 bands, 309 irreducible k-points): 2 s on 4 vCPUs (AMD EPYC).", "Together these used 2.8 vCPU-hours."]}}